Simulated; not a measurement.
{"formula": "ZnS", "space_group": "P6_3mc", "property": "effective masses", "method": {"name": "r²SCAN without spin–orbit coupling or phonons, as the bare bands' conductivity masses, averaged over each edge's carriers at 300 K", "program": "The DFT code and BoltzTraP2 26.3.1", "known_error": "In our tests against HSE06 with spin–orbit coupling, r²SCAN's mean masses were 8% off for the electrons of 12 semiconductors and 13% off for the holes of nine, which were mostly too light."}, "notes": ["A carrier's mass is the harmonic mean over directions.", "The distance to the next band is the least at one k-point, among the states within 0.1 eV of the edge.", "Spin–orbit coupling splits a degenerate valence top, and can make the holes' density-of-states mass lighter.", "The remaining notes are on the crystal's structure and ground state.", "The gap in r²SCAN is typically 20 to 30% too narrow, by our tests."], "structure": {"cell": {"a": 3.809, "c": 12.466}, "sites": [["Zn", "2a", 0, 0, 0], ["Zn", "2b", "1/3", "2/3", 0.25], ["S", "2a", 0, 0, 0.1871], ["S", "2b", "1/3", "2/3", 0.4375]], "relaxed_in": "r²SCAN", "starting_structure": "a measured one from the Crystallography Open Database"}, "values": {"electron_mass_mₑ": 0.21, "electron_masses_by_direction_mₑ": {"in the ab plane": 0.21, "along c": 0.2}, "electron_density_of_states_mass_mₑ": 0.2, "effective_density_of_conduction_states_at_300_K_per_cm3": 2.3e+18, "conduction_bottom_at": "Γ", "distance_to_the_next_conduction_band_eV": 0.88, "hole_mass_mₑ": 1.1, "hole_masses_by_direction_mₑ": {"in the ab plane": 1.0, "along c": 1.3}, "hole_density_of_states_mass_mₑ": 1.8, "effective_density_of_valence_states_at_300_K_per_cm3": 6e+19, "valence_top_at": "Γ", "distance_to_the_next_valence_band_eV": 0.0}, "measured": ["Measured on ZnS (phase not stated): electron mass 0.28 m_e (at Γ).", "Measured on ZnS (wurtzite, P63mc): electron mass 0.28 m_e (in the basal plane).", "Measured on ZnS (wurtzite, P63mc): electron mass 0.28 m_e (along c).", "Measured on ZnS (phase not stated): electron mass 0.28 m_e (300 K).", "Measured on ZnS (wurtzite, P63mc): electron mass 0.27 m_e (in the basal plane).", "Measured on ZnS (phase not stated): hole mass 0.58 m_e (300 K, zincblende and wurtzite not distinguished).", "Measured on ZnS (phase not stated): hole mass 0.49 m_e (in the basal plane).", "Measured on ZnS (phase not stated): hole mass 1.4 m_e (along c).", "Measured on ZnS (phase not stated): hole mass 0.59 m_e.", "Measured on ZnS (wurtzite, P63mc): hole mass 1.4 m_e (along c, A valence band).", "Measured on ZnS (phase not stated): hole mass 0.58 m_e.", "Measured on ZnS (α, P63mc): hole mass 0.5 m_e (in the basal plane).", "Measured on ZnS (wurtzite, P63mc): hole mass 1.4 m_e (along c, top valence band (Γ9), approximate)."], "ground_state": {"method": "r²SCAN", "program": "dft", "energy_above_hull_meV_per_atom": 0, "magnetic_order": "none"}, "notes_on_the_results": {"notes": ["Two bands meet at the valence top."]}, "run_times": {"this_property": ["r²SCAN single point with band energies, 4 runs (8 atoms, 72 k-points): from 10 s (bands at 76 k-points) to 18 s (bands at 64 k-points) on 4 vCPUs, summing to 56 s.", "r²SCAN single point with band energies, 2 runs (8 atoms, 72 k-points, bands at 320 k-points): 16 to 19 s each on 16 vCPUs (Intel Xeon).", "BoltzTraP2, band interpolation and Boltzmann transport (8 atoms, 8 bands, 191 irreducible k-points): 27 s on 4 vCPUs (AMD EPYC).", "Together these used 15 vCPU-minutes."]}}